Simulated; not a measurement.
{"formula": "V5Ru6Zn", "space_group": "Immm", "property": "orbital make-up of the electronic states", "method": {"name": "r²SCAN, with Löwdin's projections of the states", "program": "our DFT code", "known_error": "In our tests on 61 crystals, our DFT code and VASP agreed within 0.05 eV on a centre and 1 point on a share nine times in ten, but another choice of orbitals often changes a share by 10 to 60% of itself, and typically moves a centre by 0.1 eV, or by 0.3 for an early metal's d and 0.7 for a metal's p."}, "notes": ["Our DFT code projects the states on free atoms' orbitals, made orthogonal by Löwdin's method, and our own script averages over energy, so counts and shares are approximate.", "A shell's centre is the mean energy of the middle 80% of its filled states, over all its element's atoms, and its marks are the means around their 10% and 90% points. Its count includes its share of the bonds, so a formally empty shell has one too.", "In our tests against measurement (in arXiv:1505.05245 and arXiv:2007.11150), r²SCAN put the d states of Zn and Cd 1.6 to 3.2 eV too high.", "Energies are from the Fermi level, and states are counted down to −12 eV, or −17 for V 3d and Zn 3d. A shell may have gaps between its marks, so its centre is a mean and needn't be a level. Weight in a distant band can pull a mark far out, and the centre too.", "Densities of states are of both spins, and are converged to about 5%, except beside narrow peaks and in dips. Those at the Fermi level are averaged over about 0.1 eV, so beside a steep edge they take in its tail.", "The rest of the states lies in shells that aren't named, such as most elements' outer s, or in no orbital, as between the atoms. Most metals' empty p shells aren't projected on, so their neighbours' counts and shares take in part of that weight.", "The remaining notes are on the crystal's structure and ground state.", "r²SCAN can give a metal moments that are too large, or that the real one lacks, and can choose the wrong order."], "values": {"filled_shells": {"V 3d": {"electrons_per_atom": 3.8, "centre_eV": -2.85, "lower_mark_eV": -5.0, "upper_mark_eV": -0.5}, "Ru 4d": {"electrons_per_atom": 7.4, "centre_eV": -3.41, "lower_mark_eV": -5.2, "upper_mark_eV": -1.5}, "Zn 3d": {"electrons_per_atom": 9.9, "centre_eV": -7.42, "lower_mark_eV": -7.5, "upper_mark_eV": -6.4}}, "states_at_the_fermi_level_per_eV_per_atom": 0.72, "mean_states_per_eV_per_atom_in_ranges_from_the_fermi_level": {"−1.5 to 0 eV": 0.58, "−0.3 to 0 eV": 0.64, "0 to 0.3 eV": 0.95, "0 to 1.5 eV": 1.72}, "shares_at_the_fermi_level_percent": {"V 3d": 67, "Ru 4d": 27, "the rest": 6}, "states_at_the_fermi_level_per_eV_per_atom_of_its_element": {"V 3d": 1.15, "Ru 4d": 0.39, "Zn 3d": 0.01}}, "structure": {"cell": {"a": 4.231, "b": 5.969, "c": 12.661}, "sites": [["V", "2a", 0, 0, 0], ["V", "4i", 0, 0, 0.3361], ["V", "4j", 0.5, 0, 0.166], ["Ru", "4h", 0, 0.2532, 0.5], ["Ru", "8l", 0, 0.2488, 0.169], ["Zn", "2d", 0.5, 0, 0.5]], "relaxed_in": "r²SCAN", "starting_structure": "a calculated one from the Alexandria database"}, "ground_state": {"method": "r²SCAN", "program": "our DFT code", "energy_above_hull_meV_per_atom": 17, "magnetic_order": "ferromagnetic"}, "notes_on_the_results": {"notes": ["Within 1.5 eV of the Fermi level the density of states, per eV and atom and averaged over about 0.1 eV, is highest (2.28) at +0.70 eV. Within 1.5 eV of the Fermi level it is lowest (0.28) at −0.60 eV."]}, "run_times": {"this_property": ["Our DFT code, r²SCAN single point with density of states (12 atoms, 9×9×9 k-mesh, 16×16×16 k-mesh for the density of states, spin-polarised): 2.2 min on 16 vCPUs (AMD EPYC)."]}}